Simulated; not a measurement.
{"formula": "Fe2NiRh", "space_group": "I4/mmm", "property": "electric field gradients and quadrupole couplings", "method": {"name": "r²SCAN", "program": "our DFT code", "known_error": "In our tests on 74 crystals, none a known magnet or with a U, 83 quadrupole couplings lay typically 10% from the measured ones, but small ones can be far off, and in four salts with nearly degenerate d orbitals Fe's Mössbauer splittings were mostly 1.6 to 3 times too large."}, "notes": ["The gradients are for atoms at rest. Vzz is the tensor's principal value of largest size. A coupling is the size of eQVzz/h, for the isotope's tabulated quadrupole moment Q (Stone, IAEA, INDC(NDS)-0833, 2021).", "The gradient at Ni is less sure than the known error says. In our repeats of gradients over 0.3 × 10²¹ V/m² that passed our other checks, our DFT code's and VASP's sizes differed by over a quarter at 17 of 48 sites of Ni and 12 of 44 of Ir, against 4% of all others.", "The gradients are those of the magnetic state, whose order, uneven filling of the orbitals or slight distortion can give a site a gradient or an asymmetry that the structure's symmetry forbids. Where it makes a site's atoms differ, the largest is given. An NQR line leaves out the hyperfine field of that order, which would split it.", "The remaining notes are on the crystal's structure and ground state.", "r²SCAN puts the magnetic metals Cr, Fe and Co too low in energy beside many of their compounds, so one that has been made can seem unstable, most of all where that element is among its competing phases.", "r²SCAN can give a metal moments that are too large, or that the real one lacks, and can choose the wrong order."], "caution": "Some of these results are doubtful; see the notes after them.", "structure": {"cell": {"a": 3.843, "c": 6.749}, "sites": [["Fe", "4d", 0, 0.5, 0.25], ["Ni", "2a", 0, 0, 0], ["Rh", "2b", 0, 0, 0.5]], "relaxed_in": "r²SCAN", "starting_structure": "a calculated one from the Alexandria database"}, "values": {"sites": {"Fe": {"Vzz_1e21_V_per_m2": -0.51, "asymmetry": 0.0}, "Ni": {"Vzz_1e21_V_per_m2": -1.5, "asymmetry": 0.0, "Vzz_axis": "along c", "isotope": "61Ni", "quadrupole_coupling_size_MHz": 5.89, "highest_NQR_line_MHz": 2.94}, "Rh": {"Vzz_1e21_V_per_m2": -0.6, "asymmetry": 0.0}}}, "ground_state": {"method": "r²SCAN", "program": "our DFT code", "energy_above_hull_meV_per_atom": 72, "magnetic_order": "ferromagnetic"}, "notes_on_the_results": {"notes": ["By Löwdin's projections, Ni's d orbitals hold 8.80 electrons, and dxy + dx²−y² − (dxz + dyz)/2 − dz² is −0.11, with z along the axis of Vzz. These counts move charge from anions to cations, so they compare only between sites with like neighbours, and to about 0.03 electron. A positive imbalance makes Vzz more positive, but uneven p orbitals, which aren't counted, often outweigh it.", "At Fe and Rh, a coarser mesh of k-points may change the gradient by up to a quarter, or by 0.04 × 10²¹ V/m² where it is small.", "The remaining notes are on the crystal's structure and ground state.", "The ground state leaves out spin–orbit coupling, which is strong on Rh, and can change or remove the moments, and with them the order and any gap."]}, "run_times": {"this_property": ["Our DFT code, r²SCAN single point with electric field gradients, 2 runs (4 atoms, spin-polarised): 46 s (7,776 k-points) and 1.9 min (21,296 k-points) on 16 vCPUs (AMD EPYC).", "Our DFT code, r²SCAN single point (4 atoms, 4,500 k-points, spin-polarised): 1.8 min on 4 vCPUs (AMD EPYC).", "Together these used 49 vCPU-minutes."]}}